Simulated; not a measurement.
{"formula": "ZnGeP", "space_group": "C2/m", "property": "electric field gradients and quadrupole couplings", "method": {"name": "r²SCAN", "program": "dft", "known_error": "In our tests on 74 crystals, 83 quadrupole couplings of various elements lay typically 10% from the measured ones, and within 25% four times in five, though small ones can be far off."}, "notes": ["The gradients are for atoms at rest. Vzz is the tensor's principal value of largest size. A coupling is the size of eQVzz/h, for the isotope's tabulated quadrupole moment Q (Stone, IAEA, INDC(NDS)-0833, 2021)."], "caution": "Some of these results are doubtful; see the notes after them.", "values": {"sites": {"Zn": {"Vzz_1e21_V_per_m2": 7.85, "asymmetry": 0.43, "Vzz_axis": "at 87° to its shortest bond (to P)", "isotope": "67Zn", "quadrupole_coupling_size_MHz": 23.2, "highest_NQR_line_MHz": 6.72}, "Ge": {"Vzz_1e21_V_per_m2": 5.5, "asymmetry": 0.93, "isotope": "73Ge", "quadrupole_coupling_size_MHz": 26.1, "highest_NQR_line_MHz": 4.03}, "P": {"Vzz_1e21_V_per_m2": -7.24, "asymmetry": 0.92}}}, "structure": {"cell": {"a": 11.134, "b": 4.021, "c": 6.111, "beta": 121.22}, "sites": [["Zn", "4i", 0.0619, 0, 0.3746], ["Ge", "4i", 0.2219, 0, 0.8625], ["P", "4i", 0.4134, 0, 0.7978]], "relaxed_in": "r²SCAN", "starting_structure": "a calculated one from the Alexandria database"}, "ground_state": {"method": "r²SCAN", "program": "dft", "energy_above_hull_meV_per_atom": 72, "magnetic_order": "none"}, "notes_on_the_results": {"notes": ["Where the asymmetry is near 1, Vzz's sign and axis say little.", "The remaining notes are on the crystal's structure and ground state.", "In r²SCAN, a gap as narrow as this crystal's is often half the real one, or less."]}, "run_times": {"this_property": ["r²SCAN single point with electric field gradients, 2 runs (6 atoms): 12 s (1,600 k-points) and 18 s (3,645 k-points) on 16 vCPUs (AMD EPYC)."]}}